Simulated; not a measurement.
{"formula": "Ca2Cu2Au", "space_group": "C2/m", "property": "electric field gradients and quadrupole couplings", "method": {"name": "r²SCAN", "program": "dft", "known_error": "These runs use's own PAW data, which differ from the ground state's."}, "notes": ["The gradients are for atoms at rest. Vzz is the tensor's principal value of largest size. A coupling is the size of eQVzz/h, for the isotope's tabulated quadrupole moment Q (Stone, IAEA, INDC(NDS)-0833, 2021). A site's number counts its element's sites in the structure's order.", "Spin–orbit coupling is left out, which can move the gradients at and beside Au. In our tests it moved some heavy elements' by next to nothing, and Bi's in Bi₂Se₃ by over half."], "structure": {"cell": {"a": 10.484, "b": 4.326, "c": 10.715, "beta": 117.02}, "sites": [["Ca", "4i", 0.0182, 0, 0.3398], ["Ca", "4i", 0.197, 0, 0.1165], ["Cu", "4i", 0.3692, 0, 0.4472], ["Cu", "4i", 0.4887, 0, 0.1061], ["Au", "4i", 0.2761, 0, 0.6596]], "relaxed_in": "r²SCAN", "starting_structure": "a calculated one from the Alexandria database"}, "values": {"sites": {"Ca1": {"Vzz_1e21_V_per_m2": 1.27, "asymmetry": 0.03, "isotope": "43Ca", "quadrupole_coupling_size_MHz": 1.25, "highest_NQR_line_MHz": 0.268}, "Ca2": {"Vzz_1e21_V_per_m2": 0.98, "asymmetry": 0.02, "isotope": "43Ca", "quadrupole_coupling_size_MHz": 0.967, "highest_NQR_line_MHz": 0.207}, "Cu1": {"Vzz_1e21_V_per_m2": 2.71, "asymmetry": 0.34, "isotope": "63Cu", "quadrupole_coupling_size_MHz": 14.4, "highest_NQR_line_MHz": 7.34}, "Cu2": {"Vzz_1e21_V_per_m2": -3.54, "asymmetry": 0.48, "isotope": "63Cu", "quadrupole_coupling_size_MHz": 18.9, "highest_NQR_line_MHz": 9.79}, "Au": {"Vzz_1e21_V_per_m2": 11.6, "asymmetry": 0.53, "Vzz_axis": "at 82° to its shortest bond (to Cu)", "isotope": "197Au", "quadrupole_coupling_size_MHz": 153, "highest_NQR_line_MHz": 80.3}}}, "ground_state": {"method": "r²SCAN", "program": "dft", "energy_above_hull_meV_per_atom": 82, "magnetic_order": "none"}, "notes_on_the_results": {"notes": ["By Löwdin's projections in the DFT code, Au's d orbitals hold 9.72 electrons, and dxy + dx²−y² − (dxz + dyz)/2 − dz² is 0.00, with z along the axis of Vzz. These counts move charge from anions to cations, so they compare only between sites with like neighbours, and to about 0.03 electron. A positive imbalance makes Vzz more positive, but uneven p orbitals, which aren't counted, often outweigh it.", "The gradient at Au is less sure than the known error says. Those of linear gold(I) were 11 to 38% too small, and those of square-planar gold(III) up to 1.9 mm/s off, most of all where the measured one is near zero.", "At Ca1, Ca2, Cu1 and Cu2, a coarser mesh of k-points may change the gradient by up to a quarter, or by 0.04 × 10²¹ V/m² where it is small."]}, "run_times": {"this_property": ["r²SCAN single point with electric field gradients (10 atoms, 2,304 k-points): 2.0 min on 16 vCPUs (Intel Xeon).", "r²SCAN single point with electric field gradients on a coarser k-mesh as a check (10 atoms, 960 k-points): 2.8 min on 4 vCPUs (Intel Xeon).", "r²SCAN single point (10 atoms, 480 k-points): 15 s on 16 vCPUs (AMD EPYC).", "Together these used 47 vCPU-minutes."]}}